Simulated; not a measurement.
{"formula": "NaAg2IrCl6", "space_group": "R-3", "property": "spin–orbit splittings at the band edges", "method": {"name": "r²SCAN with spin–orbit coupling", "program": "dft", "known_error": "In our tests on 11 semiconductors with no atom heavier than tellurium, r²SCAN's split-off energies were typically 5% under the measured ones (in Carrier and Wei, arXiv:cond-mat/0403409), while its gaps are usually too narrow, and its spin splittings have had only one test against measurement (Sakano et al., arXiv:1205.3005)."}, "notes": ["The bands, and so the gap, were made self-consistent with spin–orbit coupling, with no atom moved.", "The crystal has an inversion, which with time reversal keeps every level twofold, so no band's spins are split.", "Coordinates of k are in the reciprocal axes of the conventional cell.", "The remaining notes are on the crystal's structure and ground state.", "r²SCAN puts Cu's and Ag's filled d levels too high, so such a compound's gap is typically 1 to 2 eV too narrow, and can close."], "structure": {"cell": {"a": 6.692, "c": 17.795}, "sites": [["Na", "3a", 0, 0, 0], ["Ag", "6c", 0, 0, 0.2013], ["Ir", "3b", 0, 0, 0.5], ["Cl", "18f", 0.0239, 0.3001, 0.5756]], "relaxed_in": "r²SCAN", "starting_structure": "a calculated one from the Alexandria database"}, "values": {"r²SCAN_gap_without_the_coupling_eV": 2.31, "r²SCAN_gap_with_the_coupling_eV": 2.25, "valence_top_at": "zone-boundary point k = (0, 0.5, 1)", "conduction_bottom_at": "near k = (0.44, −0.33, 1.03)", "valence_spin_splitting_meV": 0, "valence_spin_splitting_coefficient_α_eV_Å": 0, "conduction_spin_splitting_meV": 0, "conduction_spin_splitting_coefficient_α_eV_Å": 0}, "ground_state": {"method": "r²SCAN", "program": "dft", "energy_above_hull_meV_per_atom": 22, "magnetic_order": "none"}, "notes_on_the_results": {"notes": ["Without the coupling, neither edge is a threefold level that lies clear of the other bands, so no split-off energy is given."]}, "run_times": {"this_property": ["r²SCAN+SOC single point with band energies (10 atoms, 50 k-points, with a search for the band edges over many further k-points): 17 s on 16 vCPUs (Intel Xeon)."]}}